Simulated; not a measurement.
{"fragment": "CF3C(O)CC(CF3)O", "formula": "C5O2F6", "face": "Rh(211)", "about": "Part of a network of reactions for the thermal atomic layer deposition of Rh on itself. The slab was cut from the crystal at rev-vdW-DF2's lattice (a = 3.811 Å), and is 8.4 Å thick, with its lowest 50% of atoms held. It has (111) terraces three atoms wide, between (100) steps. In rev-vdW-DF2's tests of this slab with Cl, CO and an adatom, a finer k-mesh than the energies' moved an energy of adsorption by up to 0.02 eV (1.3%), a wider cell (where the site was the same) by 0.006 eV (0.4%), and more held layers by 0.03 eV (1.7%), where the percentages are of those energies' mean size. The clean slab has no moment in rev-vdW-DF2, but r²SCAN+rVV10 has a magnetic state that is 2 meV an atom lower, which isn't used.", "method": "Plane-wave PAW DFT. rev-vdW-DF2 made the structures and vibrations, from starts that learned potentials proposed, and r²SCAN+rVV10, optB88-vdW and RPBE are single points on those structures. optB88-vdW is close kin to rev-vdW-DF2, so their agreement shows little, and RPBE has no dispersion, so it binds large fragments too weakly. A star marks what is adsorbed. Each fragment is alone in its cell on a clean face, where a film that grows is crowded and rough. Energies are electronic, with no zero-point energy unless they say so. The slab is Rh120, with its lowest 60 atoms held, in a cell of 1.78 nm² by 25 Å, with a dipole correction. Its k-mesh is 2×2 shifted for structures and 2×2 shifted for energies, which are extrapolated from a Gaussian smearing of 0.2 eV. Each energy had a search for lower electronic states. rev-vdW-DF2's also tested for a magnet, and the other methods have spin only where it found one. Free molecules and solids were relaxed in rev-vdW-DF2 too, in cells and meshes of their own, and each method has one cutoff for them and the slab. Atoms count as bonded within 1.22 times the sum of their covalent radii plus 0.1 Å, and hollows of different stacking aren't told apart. Wavenumbers are with the slab held still, so by the reduced mass the stretch of a bond to one of its atoms is too low, by up to about half where that atom is much the lighter.", "search": "The learned potential PET-MAD relaxed 112 starts, which were made by docking it at random sites. It then tried 96 changes to the lowest. Another learned potential relaxed 144 more starts. DFT relaxed 4 of the proposed structures.", "known_errors": ["Against 9 binding energies of H, O and small molecules on Ru, Rh and Ir, derived from measurements, the mean absolute error was 0.33 eV (29% of the mean size) in rev-vdW-DF2, 0.49 (43%) in r²SCAN+rVV10, 0.33 (29%) in optB88-vdW and 0.29 (25%) in RPBE. In rev-vdW-DF2, all of them were too strong. RPBE's error is mostly that of NH₃ and two alkanes, which it binds too weakly or not at all. In rev-vdW-DF2, 7 differences between them of over 0.2 eV (0.61 on average) were 25% off, and 100% had the right sign. So rev-vdW-DF2 missed our pass mark (0.2 eV and 25%, with differences under 50% off and 85% right in sign). Trends between faces are barely tested. No measured case had a halogen, a precursor or a large ligand, or was on Mo or a compound.", "A random 75 early fragments were searched again, about three times as hard and from another seed. In rev-vdW-DF2 that found a state over 0.1 eV lower (3% of a mean formation energy) in 6 of them, by at most 0.8 eV. The larger ones among them had had about 50 to 65 starts on PET-MAD, where later ones have 112."], "first_starts_that_became_something_else_on_PET-MAD": {"CF3C(O)CC(CF)O* + 2 F*": 1}, "formation_energy_eV": {"reaction": "2 H2O(g) + 5 CH4(g) + 6 HF(g) → CF3C(O)CC(CF3)O* + 15 H2(g)", "rev-vdW-DF2": 8.87, "r²SCAN+rVV10": 9.1, "optB88-vdW": 8.64, "RPBE": 12.56, "range": "3.92 eV, 40% of their mean size (0.46 eV without RPBE)", "signs": "agree"}, "in_rev-vdW-DF2": {"bonded": "O to 2 Rh (×2); C to 1 Rh (×2); C to 2 Rh", "bonds_to_the_slab_Å": {"O1–Rh(s)": [2.1, 2.21], "C2–Rh(s)": [2.22], "C3–Rh(s)": [2.02, 2.12], "C4–Rh(s)": [2.22], "O5–Rh(s)": [2.08, 2.3]}, "own_bonds_Å": {"O1–C2": 1.38, "C2–C3": 1.48, "C3–C4": 1.44, "C4–O5": 1.35, "C4–C6": 1.54, "C6–F7": 1.35, "C6–F8": 1.35, "C6–F9": 1.36, "C2–C10": 1.53, "C10–F11": 1.35, "C10–F12": 1.35, "C10–F13": 1.36}, "bader_charge_e": -1.32, "bader_charges_e": {"O1": -0.95, "C2": 0.5, "C3": -0.19, "C4": 0.55, "O5": -0.97, "C6": 1.76, "F7": -0.63, "F8": -0.61, "F9": -0.63, "C10": 1.75, "F11": -0.61, "F12": -0.64, "F13": -0.64}, "work_function_eV": {"clean": 5.14, "with_it": 5.51}, "d_band_centre_of_the_bonded_atoms_when_clean_eV": -1.76, "largest_move_of_a_slab_atom_Å": 0.16, "wavenumbers_cm-1": "46 55 60 67 87 123 138 163 171 199 206 278 302 340 363 385 423 440 484 490 508 551 566 603 630 666 671 739 798 994 1009 1053 1066 1075 1107 1111 1156 1194 1317", "poses_and_their_eV_above_it_on_the_structures_mesh": [["O to 2 Rh (×2); C to 1 Rh (×2); C to 2 Rh", 0.0], ["O to 1 Rh; C to 2 Rh; C to 1 Rh; O to 2 Rh", 0.06], ["O to 2 Rh; C to 1 Rh (×2); C to 2 Rh; O to 1 Rh", 0.15], ["O to 1 Rh (×2); C to 2 Rh", 0.27]], "structure_Å": "O1 0.00 0.00 0.69; C2 0.46 1.27 0.98; C3 -0.47 2.37 0.61; C4 -1.21 3.39 1.30; O5 -1.26 4.67 0.87; C6 -1.64 3.29 2.77; F7 -2.00 2.03 3.10; F8 -0.65 3.68 3.61; F9 -2.70 4.10 3.01; C10 1.20 1.27 2.32; F11 0.40 0.90 3.35; F12 1.71 2.49 2.61; F13 2.23 0.38 2.32; Rh(s) 0.24 -0.16 -1.39; Rh(s) -2.03 -0.57 0.04; Rh(s) 2.01 1.63 -0.57; Rh(s) -0.32 2.54 -1.40; Rh(s) -2.51 2.08 0.07; Rh(s) -0.85 5.17 -1.34; Rh(s) -3.17 4.72 0.02"}, "run_times": ["a search for a fragment's poses with the learned potential PET-MAD (133 atoms): 1,286 s on 16 vCPUs (AMD EPYC).", "relaxations with a learned potential, and not DFT (133 atoms): 23 s on one shared H100.", "rev-vdW-DF2 relaxation of a slab, 5 runs (120 to 133 atoms): 124 to 790 s each on 16 vCPUs (AMD EPYC, Intel Xeon).", "rev-vdW-DF2 single point on a slab, with a search for lower electronic states, 4 runs (120 to 133 atoms): 351 to 678 s each on 16 vCPUs (AMD EPYC, Intel Xeon).", "r²SCAN+rVV10 single point on a slab, with a search for lower electronic states, 2 runs (120 to 133 atoms): 295 to 533 s each on 16 vCPUs (AMD EPYC, Intel Xeon).", "optB88-vdW single point on a slab, with a search for lower electronic states, 2 runs (120 to 133 atoms): 85 to 370 s each on 16 vCPUs (AMD EPYC, Intel Xeon).", "RPBE single point on a slab, with a search for lower electronic states, 2 runs (120 to 133 atoms): 71 to 174 s each on 16 vCPUs (AMD EPYC, Intel Xeon).", "rev-vdW-DF2 force constants of an adsorbate by finite differences in the DFT code, 3 runs (133 atoms): 1,422 to 1,526 s each on 16 vCPUs (AMD EPYC)."]}